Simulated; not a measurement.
{"formula": "TmCuB5O10", "space_group": "Ibam", "property": "Bader charges", "method": {"name": "r²SCAN+U (U = 3 eV on Cu), with Bader's analysis of the density", "program": "our DFT code", "known_error": "In our tests on ten compounds of lanthanides with 4f in the core, our DFT code's charge on the lanthanide was 0.03 to 0.08 e higher than VASP's, and no other element's differed by more."}, "notes": ["Sites are numbered by element in the order of the structure's list, and are given only where an element's atoms differ by 0.05 e or more.", "A Bader charge is not an oxidation state: in a salt it's usually smaller, and in an alloy it also counts how the atoms share the space.", "Our own script averages the atoms' charges, and gives any maximum of the density on a bond between two like atoms of a non-metal or metalloid to those atoms.", "The remaining notes are on the crystal's structure and ground state.", "Tm is calculated as trivalent, with its 4f electrons held in the core, so their moment and levels are left out. Its PAW file is pslibrary's, regenerated with an added f projector that was set by agreement with VASP.", "Tm's empty 4f level may really lie below the conduction band, and narrow the gap.", "In our tests on ten oxides and oxychlorides of divalent Cu, the gap in r²SCAN with a U missed measured ones by 0.4 eV on average, and was from 1.0 too narrow to 0.4 too wide.", "r²SCAN+U can choose the wrong magnetic order, or give one to a crystal that really has none."], "caution": "The crystal's structure or ground state is in some doubt; see the notes after the results.", "structure": {"cell": {"a": 6.157, "b": 8.481, "c": 12.605}, "sites": [["Tm", "4a", 0, 0, 0.25], ["Cu", "4c", 0, 0, 0], ["B", "4b", 0.5, 0, 0.25], ["B", "16k", 0.1181, 0.308, 0.0992], ["O", "8j", 0.1498, 0.3749, 0], ["O", "16k", 0.0642, 0.1558, 0.112], ["O", "16k", 0.1515, 0.4054, 0.1862]], "relaxed_in": "r²SCAN+U (U = 3 eV on Cu)", "starting_structure": "a measured one from the Crystallography Open Database"}, "values": {"mean_charges_e": {"Tm": 2.32, "Cu": 1.29, "B": 2.44, "O": -1.58}, "charges_of_unlike_sites_e": {"O1": -1.63, "O2": -1.5, "O3": -1.63}, "mean_basin_volumes_Å3": {"Tm": 11.8, "Cu": 9.3, "B": 1.4, "O": 13.6}}, "ground_state": {"method": "r²SCAN+U", "program": "our DFT code", "energy_above_hull_meV_per_atom": 20, "magnetic_order_without_4f_moments": "ferromagnetic", "kind_of_order_is_decided_in_this_method": false}, "notes_on_the_results": {"notes": ["The remaining notes are on the crystal's structure and ground state.", "The crystal's relaxation began in space group Iba2 with 34 atoms in the primitive cell, and ended within 0.03 Å of the higher symmetry of space group Ibam.", "The magnetic order is undecided, since the lowest states are too close to rank with confidence.", "The gap depends on the order: in r²SCAN+U and on the same k-points, another state, with opposed spins and no net moment, has a gap that is 0.09 eV wider."]}, "run_times": {"this_property": ["Our DFT code, r²SCAN+U single point with Bader charges (34 atoms, 135 k-points, spin-polarised): 50 s on 16 vCPUs (AMD EPYC)."]}}